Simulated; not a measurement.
{"material": "amorphous SiO₂/largely crystalline HfO₂ with an oxide layer of 75% Rb and 25% Ta", "family": "dipole layers between amorphous silica and largely crystalline hafnia", "design": {"dopant": "Ta", "codopant": "Rb", "share": 75}, "added_cations_1e14_per_cm2": {"Rb": 5.44, "Ta": 1.81}, "method": "Learned potentials made this structure. NEP89 quenched the two films, and PET-MAD relaxed them, and then, with every mass set to 25 u, melted the middle of the stack at 5000 K, held it at 3200 K for 4.5 ps, cooled it to 1400 K in 9 ps and then to 100 K, and relaxed it. r²SCAN at 500 eV (PAW, Γ point, dipole correction) then relaxed it for up to 12 steps, towards 0.12 eV/Å. Atoms tagged 0 stayed where the potentials put them, and those tagged 2 moved as one body. The undoped stacks' and crystalline oxides' values were calculated beforehand in the DFT code, with the same PAW files. A threshold shift is the vacuum step of a blank, which is the same stack with a layer of HfO₂, less this stack's.", "check_against_measurements": "This method missed its check: for six elements, differences between mean shifts were 0.32 V off, where 0.25 was allowed and predicting no change gives 0.44. That supports a large change's direction, and not its size. The other quantities are unchecked. No measured shift was compared for Rb.", "limits": "There is no silicon channel, gate metal or fixed charge, and the layer was put at the interface by hand. The potentials have no explicit long-range electrostatics. PET-MAD's energies favour large dipoles more than r²SCAN's do, so it probably exaggerates differences between layers. The slab's free faces can set its gap. The melt's height is fixed by an assumed volume for each oxide, which the added thickness mostly repeats.", "note": "This is one small glass. Its step scatters from glass to glass by 0.6 to 1.2 V, depending on the layer, so only the mean of many is a prediction. A state's shares are as the DFT code divides it among the atoms, and another division would give other shares.", "zero_of_the_shifts": "The blank only adds HfO₂ to HfO₂, which should shift nothing, yet its vacuum step lies 0.26 ± 0.05 V from that of the stack with no layer, for an unknown cause. So the zero of these shifts is unsure by about that much, and those from the blank were mostly more negative than the measured ones.", "threshold_shift_of_all_cells_V": {"mean": -1.514, "standard_error": 0.102, "cells": 122, "mean_from_the_stack_with_no_layer": -1.242}, "r2SCAN": {"vacuum_step_hafnia_less_silica_eV": 0.022, "slab_gap_eV": 4.11, "highest_filled_state_shares": {"O": 0.94, "Si": 0.05, "Hf": 0.0, "Rb": 0.0, "Ta": 0.0}, "lowest_empty_state_shares": {"O": 0.56, "Si": 0.1, "Hf": 0.08, "Rb": 0.11, "Ta": 0.15}, "threshold_shift_V": -0.938, "largest_force_left_eV_per_angstrom": 0.304, "dopants": {"Rb": {"effective_coordination_number": 6.08, "oxygen_bond_angstrom": 2.962, "share_of_its_oxygens_on_Si": 0.62, "share_of_its_oxygens_on_Hf": 0.38}, "Ta": {"effective_coordination_number": 4.41, "oxygen_bond_angstrom": 1.946, "share_of_its_oxygens_on_Si": 0.1, "share_of_its_oxygens_on_Hf": 0.7}}, "Si_O_Si_bridges": 45, "oxygens_on_one_Si": 6, "O_O_bonds": 0}, "structure_from_the_learned_potentials": {"cell_angstrom": [10.5, 10.5, 30.0], "elements": "O O O O O O O O O O Si O O Si O Si O Si Si Si O O Si O Si Si O O O O O O O O O Si Si Si Si O O O O Si Si Si Si O O O O O O Si O Si Si Si O Si Si O O O Si O O O O O O O O O Hf O O Hf O O O O Hf Hf O Hf Hf O O O O O O O Hf Hf Hf O O O Hf O O O O Hf O O O O O Hf Hf O O O O Hf O O O Hf Hf O O Hf Hf O O O Hf O Hf O O Hf Hf O Hf O Hf O O O Rb O O O O O Rb O Rb Rb Rb Rb Ta Ta O O", "tags": "1111110101100110011011001100011111101000000011001010110101000101010000002122121222221111211211111221122111122212122222112121221122222111112122111111111111111111", "positions_angstrom": [[1.62, 5.419, 12.689], [3.996, 5.894, 13.554], [9.381, 10.075, 11.081], [1.302, 0.445, 10.248], [9.868, 5.297, 11.394], [9.868, 4.951, 14.108], [4.453, 9.65, 6.988], [7.408, 0.518, 12.765], [8.537, 1.467, 6.539], [8.181, 7.067, 10.515], [4.892, 5.613, 12.226], [7.376, 3.233, 5.226], [0.946, 4.693, 7.228], [3.975, 2.822, 12.433], [5.69, 0.206, 10.843], [6.876, 3.673, 9.15], [5.668, 2.308, 6.751], [5.734, 0.274, 12.494], [1.441, 2.124, 10.597], [7.638, 4.477, 6.267], [7.622, 4.578, 10.245], [6.979, 2.117, 9.632], [7.037, 1.801, 6.011], [3.736, 7.984, 9.047], [2.609, 5.036, 13.91], [10.364, 10.301, 9.788], [4.227, 7.091, 6.64], [0.634, 2.072, 6.82], [2.06, 8.692, 7.121], [8.617, 7.521, 15.048], [4.976, 4.026, 11.963], [4.188, 6.216, 10.878], [7.708, 8.53, 12.536], [0.339, 2.446, 11.659], [10.391, 7.329, 13.01], [10.15, 5.696, 7.252], [9.932, 8.168, 14.327], [1.544, 3.213, 7.557], [5.978, 0.838, 9.398], [6.539, 0.26, 5.634], [0.088, 8.867, 8.954], [5.784, 6.479, 8.617], [7.687, 3.846, 7.765], [4.573, 2.698, 7.877], [7.037, 7.494, 11.552], [4.902, 7.159, 9.772], [0.469, 8.68, 7.372], [9.09, 5.178, 6.127], [5.853, 8.117, 10.643], [5.279, 3.87, 8.792], [5.013, 9.602, 13.237], [10.352, 9.984, 6.596], [2.97, 2.261, 11.305], [8.557, 9.899, 12.477], [9.738, 0.863, 8.726], [0.001, 5.669, 12.866], [5.798, 6.813, 7.009], [8.871, 5.654, 10.2], [4.536, 1.378, 8.833], [9.944, 0.983, 7.126], [3.575, 8.362, 7.458], [9.618, 9.704, 13.73], [6.461, 5.6, 6.18], [3.108, 3.448, 13.712], [6.073, 9.755, 6.851], [5.022, 1.709, 12.942], [9.519, 5.755, 8.745], [6.605, 8.215, 6.699], [3.15, 3.108, 7.216], [6.627, 10.364, 8.267], [1.504, 2.949, 9.145], [10.481, 7.232, 6.855], [4.721, 1.334, 22.956], [2.976, 10.427, 21.109], [1.219, 8.055, 24.346], [1.216, 9.309, 22.763], [4.624, 0.009, 19.096], [6.468, 5.47, 23.246], [2.954, 2.67, 20.542], [1.221, 6.583, 22.958], [6.467, 4.096, 24.716], [8.215, 9.311, 22.763], [9.968, 5.472, 23.246], [4.72, 2.803, 24.348], [4.764, 5.203, 19.127], [1.224, 3.855, 20.576], [9.936, 1.286, 19.599], [9.983, 5.224, 21.055], [8.218, 6.586, 22.956], [4.814, 7.737, 19.105], [1.293, 0.058, 19.146], [1.222, 4.058, 22.766], [6.414, 10.482, 21.098], [6.499, 2.694, 20.975], [3.112, 6.468, 19.293], [1.269, 9.138, 20.594], [1.287, 6.869, 16.708], [2.97, 1.656, 24.773], [2.968, 4.097, 24.724], [1.033, 7.73, 18.633], [8.212, 3.864, 20.636], [9.964, 1.657, 24.773], [2.97, 6.907, 24.774], [6.506, 7.985, 20.885], [7.679, 4.472, 15.708], [6.511, 6.552, 19.39], [3.121, 6.759, 17.285], [6.468, 9.347, 24.721], [8.219, 1.339, 22.947], [4.719, 6.586, 22.954], [8.226, 2.421, 19.087], [9.966, 0.221, 23.247], [4.728, 3.83, 20.609], [6.467, 6.905, 24.773], [9.968, 6.907, 24.772], [4.724, 9.31, 22.761], [4.716, 4.058, 22.765], [2.968, 0.221, 23.246], [2.889, 7.923, 20.701], [9.921, 6.044, 17.18], [1.218, 1.334, 22.963], [4.682, 9.114, 20.622], [4.72, 8.055, 24.346], [10.0, 10.461, 21.122], [2.969, 9.348, 24.715], [8.218, 2.805, 24.342], [6.498, 1.276, 19.558], [6.483, 5.233, 21.067], [8.218, 4.063, 22.76], [6.473, 1.654, 24.77], [8.218, 8.056, 24.347], [9.967, 4.099, 24.717], [6.471, 0.218, 23.245], [2.999, 5.162, 21.074], [1.289, 5.259, 19.088], [9.949, 6.476, 19.399], [8.256, 9.044, 20.624], [8.278, 7.676, 19.102], [1.218, 2.807, 24.35], [6.377, 6.252, 12.39], [2.969, 5.469, 23.25], [9.963, 9.348, 24.718], [10.075, 7.958, 20.823], [2.004, 5.356, 15.352], [5.0, 8.692, 16.232], [8.214, 10.464, 19.181], [4.906, 2.46, 19.027], [9.934, 2.701, 21.01], [8.228, 5.18, 19.109], [0.688, 8.249, 15.37], [4.832, 4.012, 16.596], [2.913, 1.622, 17.356], [2.69, 8.657, 11.873], [1.265, 1.191, 13.954], [0.119, 3.412, 16.545], [8.076, 3.28, 12.826], [2.987, 1.264, 19.09], [8.186, 6.074, 16.277], [6.69, 6.606, 17.215], [0.956, 2.511, 19.019]]}, "structure_after_r2SCAN": {"cell_angstrom": [10.5, 10.5, 30.0], "elements": "O O O O O O O O O O Si O O Si O Si O Si Si Si O O Si O Si Si O O O O O O O O O Si Si Si Si O O O O Si Si Si Si O O O O O O Si O Si Si Si O Si Si O O O Si O O O O O O O O O Hf O O Hf O O O O Hf Hf O Hf Hf O O O O O O O Hf Hf Hf O O O Hf O O O O Hf O O O O O Hf Hf O O O O Hf O O O Hf Hf O O Hf Hf O O O Hf O Hf O O Hf Hf O Hf O Hf O O O Rb O O O O O Rb O Rb Rb Rb Rb Ta Ta O O", "tags": "1111110101100110011011001100011111101000000011001010110101000101010000002122121222221111211211111221122111122212122222112121221122222111112122111111111111111111", "positions_angstrom": [[1.699, 5.495, 12.553], [4.143, 5.835, 13.402], [9.32, 10.082, 11.019], [1.285, 0.439, 10.243], [9.885, 5.351, 11.364], [9.97, 5.275, 14.062], [4.453, 9.65, 6.988], [7.413, 0.505, 12.767], [8.537, 1.467, 6.539], [8.193, 7.114, 10.443], [5.019, 5.522, 12.087], [7.376, 3.233, 5.226], [0.946, 4.693, 7.228], [4.018, 2.774, 12.298], [5.716, 0.185, 10.828], [6.876, 3.673, 9.15], [5.668, 2.308, 6.751], [5.763, 0.258, 12.466], [1.465, 2.108, 10.594], [7.638, 4.477, 6.267], [7.635, 4.582, 10.236], [6.979, 2.117, 9.623], [7.037, 1.801, 6.011], [3.736, 7.984, 9.047], [2.738, 5.025, 13.702], [10.356, 10.301, 9.782], [4.227, 7.091, 6.64], [0.634, 2.072, 6.82], [2.06, 8.692, 7.121], [9.055, 7.584, 15.018], [5.08, 3.934, 11.824], [4.243, 6.146, 10.798], [7.735, 8.53, 12.53], [0.392, 2.514, 11.641], [10.543, 7.508, 12.752], [10.15, 5.696, 7.252], [10.201, 8.292, 14.172], [1.544, 3.213, 7.557], [5.978, 0.838, 9.398], [6.539, 0.26, 5.634], [0.088, 8.867, 8.954], [5.784, 6.479, 8.617], [7.687, 3.846, 7.765], [4.573, 2.698, 7.877], [7.072, 7.517, 11.512], [4.914, 7.17, 9.762], [0.469, 8.68, 7.372], [9.09, 5.178, 6.127], [5.845, 8.129, 10.65], [5.279, 3.87, 8.792], [5.02, 9.59, 13.198], [10.352, 9.984, 6.596], [3.036, 2.202, 11.174], [8.592, 9.909, 12.461], [9.738, 0.863, 8.726], [0.107, 5.859, 12.742], [5.798, 6.813, 7.009], [8.86, 5.678, 10.189], [4.536, 1.378, 8.833], [9.944, 0.983, 7.126], [3.575, 8.362, 7.458], [9.706, 9.797, 13.644], [6.461, 5.6, 6.18], [3.141, 3.434, 13.523], [6.073, 9.755, 6.851], [5.008, 1.66, 12.916], [9.519, 5.755, 8.745], [6.605, 8.215, 6.699], [3.15, 3.108, 7.216], [6.627, 10.364, 8.267], [1.504, 2.949, 9.145], [10.481, 7.232, 6.855], [5.457, 1.493, 22.298], [3.726, 10.619, 20.413], [1.955, 8.214, 23.688], [1.952, 9.468, 22.105], [5.402, 0.16, 18.439], [7.204, 5.63, 22.587], [3.659, 2.837, 19.887], [1.957, 6.743, 22.3], [7.203, 4.255, 24.058], [8.951, 9.47, 22.105], [10.705, 5.631, 22.588], [5.457, 2.963, 23.689], [5.459, 5.354, 18.53], [1.936, 4.046, 19.913], [10.678, 1.488, 18.963], [10.649, 5.37, 20.385], [8.954, 6.746, 22.298], [5.54, 7.91, 18.473], [2.03, 0.282, 18.517], [1.958, 4.217, 22.108], [7.158, 10.649, 20.436], [7.246, 2.85, 20.333], [3.865, 6.637, 18.7], [1.952, 9.304, 19.932], [1.866, 7.052, 16.268], [3.707, 1.815, 24.115], [3.704, 4.256, 24.066], [1.629, 8.031, 18.087], [8.937, 4.02, 19.97], [10.7, 1.816, 24.115], [3.707, 7.066, 24.116], [7.21, 8.153, 20.274], [8.257, 4.14, 15.672], [7.188, 6.705, 18.781], [3.751, 7.003, 16.698], [7.204, 9.506, 24.063], [8.955, 1.498, 22.289], [5.455, 6.745, 22.296], [8.968, 2.604, 18.448], [10.702, 0.38, 22.588], [5.452, 3.976, 19.99], [7.204, 7.064, 24.114], [10.705, 7.066, 24.114], [5.461, 9.469, 22.103], [5.452, 4.218, 22.107], [3.704, 0.38, 22.588], [3.606, 8.111, 20.064], [10.64, 6.121, 16.743], [1.954, 1.493, 22.305], [5.421, 9.277, 19.986], [5.456, 8.214, 23.687], [10.734, 10.629, 20.457], [3.705, 9.507, 24.056], [8.955, 2.964, 23.684], [7.259, 1.448, 18.912], [7.242, 5.377, 20.407], [8.955, 4.222, 22.102], [7.209, 1.813, 24.112], [8.954, 8.215, 23.689], [10.703, 4.258, 24.059], [7.207, 0.378, 22.587], [3.739, 5.309, 20.444], [2.031, 5.554, 18.527], [10.636, 6.686, 18.823], [8.955, 9.226, 19.982], [8.95, 7.831, 18.478], [1.955, 2.966, 23.692], [6.477, 6.201, 12.285], [3.706, 5.628, 22.592], [10.7, 9.508, 24.06], [10.752, 8.134, 20.254], [2.253, 5.334, 15.161], [6.009, 8.7, 15.724], [8.95, 10.643, 18.523], [5.629, 2.611, 18.42], [10.661, 2.865, 20.392], [8.896, 5.328, 18.326], [1.155, 8.41, 14.922], [5.348, 4.162, 16.037], [3.669, 1.694, 16.755], [2.619, 8.609, 11.796], [2.826, 0.361, 14.671], [0.599, 3.226, 15.81], [8.484, 3.171, 12.83], [3.791, 1.389, 18.513], [8.811, 5.805, 16.054], [7.208, 6.5, 16.675], [1.616, 2.783, 18.341]]}, "run_times": ["melt and quench of 2 cells with the learned potential PET-MAD, 64 runs (160 atoms): 2,483 to 6,581 s each on 4 vCPUs (AMD EPYC, Intel Xeon).", "r²SCAN relaxation, 122 runs (160 atoms): 119 to 1,539 s each on 16 vCPUs (AMD EPYC, Intel Xeon).", "HSE06 single point, 3 runs (160 atoms): 380 to 467 s each on 16 vCPUs (AMD EPYC)."]}